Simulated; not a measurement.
{"formula": "Zn4B6O12S", "space_group": "I-43m", "property": "orbital make-up of the electronic states", "method": {"name": "r²SCAN, with Löwdin's projections of the states", "program": "our DFT code", "known_error": "In our tests on 61 crystals, our DFT code and VASP agreed within 0.05 eV on a centre and 1 point on a share nine times in ten, but another choice of orbitals often changes a share by 10 to 60% of itself, and typically moves a centre by 0.1 eV, or by 0.3 for an early metal's d and 0.7 for a metal's p."}, "notes": ["Our DFT code projects the states on free atoms' orbitals, made orthogonal by Löwdin's method, and our own script averages over energy, so counts and shares are approximate.", "A shell's centre is the mean energy of the middle 80% of its filled states, over all its element's atoms, and its marks are the means around their 10% and 90% points. Its count includes its share of the bonds, so a formally empty shell has one too.", "What a shell has below the lowest energy that is counted, as in the 2s bands of N, O and F, is left out, so its count can be short.", "In our tests against measurement (in arXiv:1505.05245 and arXiv:2007.11150), r²SCAN put the d states of Zn and Cd 1.6 to 3.2 eV too high.", "Energies are from the valence-band top, and states are counted down to −12 eV, or −17 for Zn 3d. A shell may have gaps between its marks, so its centre is a mean and needn't be a level. Weight in a distant band can pull a mark far out, and the centre too.", "The shares of the highest filled and the lowest empty state are means over any states that are degenerate with them. Those within 0.3 eV can differ, since a flatter band nearby can outweigh that state.", "The remaining notes are on the crystal's structure and ground state.", "The gap in r²SCAN is typically 20 to 30% too narrow, by our tests."], "caution": "Some of these results are doubtful; see the notes after them.", "structure": {"cell": {"a": 7.622}, "sites": [["Zn", "8c", 0.1711, 0.1711, 0.1711], ["B", "12d", 0.25, 0.5, 0], ["O", "24g", 0.1429, 0.1429, 0.425], ["S", "2a", 0, 0, 0]], "relaxed_in": "r²SCAN", "starting_structure": "a measured one from the Crystallography Open Database"}, "values": {"filled_shells": {"Zn 3d": {"electrons_per_atom": 9.9, "centre_eV": -4.13, "lower_mark_eV": -5.2, "upper_mark_eV": -1.9}, "B 2p": {"electrons_per_atom": 1.1, "centre_eV": -5.76, "lower_mark_eV": -8.0, "upper_mark_eV": -2.5}, "O 2p": {"electrons_per_atom": 5.0, "centre_eV": -3.26, "lower_mark_eV": -7.6, "upper_mark_eV": -0.4}, "S 3p": {"electrons_per_atom": 5.2, "centre_eV": -1.81, "lower_mark_eV": -4.8, "upper_mark_eV": -0.1}}, "shares_within_0.3_eV_of_the_valence_band_top_percent": {"O 2p": 69, "S 3p": 17, "Zn 3d": 11, "the rest": 2}, "shares_within_0.3_eV_of_the_conduction_band_bottom_percent": {"O 2p": 8, "B 2p": 1, "the rest": 91}, "shares_of_the_highest_filled_state_percent": {"O 2p": 58, "S 3p": 28, "Zn 3d": 11, "the rest": 2}, "shares_of_the_lowest_empty_state_percent": {"O 2p": 7, "the rest": 93}}, "ground_state": {"method": "r²SCAN", "program": "our DFT code", "energy_above_hull_meV_per_atom": 0, "magnetic_order": "none"}, "notes_on_the_results": {"notes": ["The rest of the states lies in shells that aren't named, such as most elements' outer s, or in no orbital, as between the atoms. At the conduction-band bottom it is so large that the named shells are a poor description. Most metals' empty p shells aren't projected on, so their neighbours' counts and shares take in part of that weight."]}, "run_times": {"this_property": ["Our DFT code, r²SCAN single point with density of states (23 atoms, 5×5×5 k-mesh, 11×11×11 k-mesh for the density of states): 11 s on 16 vCPUs (AMD EPYC)."]}}